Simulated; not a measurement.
{"formula": "Ba2RhPt3Sb4", "space_group": "P-4m2", "property": "relaxed structure and formation energy", "method": {"name": "r²SCAN", "program": "our DFT code", "known_error": "On compounds other than oxides and halides in our tests, it missed measured formation enthalpies by 0.06 eV per atom and volumes by 1.6% on average. Its competing phases and elements may have used any of our builds. Put on one zero, their energies agreed within 0.13 meV per atom in nine of ten, but about one magnetic run in fifty ended in another state."}, "notes": ["A learned potential took the relaxation's first steps, and DFT finished it. No distortion of lower symmetry was looked for, except any that an order of spins or orbitals brings, so the crystal may be unstable against one.", "The values with spin–orbit coupling rest on a further run, with no atom moved. All the others leave it out. In our tests on six compounds, our DFT code and VASP differed by 0.01 eV per atom on average in the coupling's effect on the formation energy.", "The hull is built from a list of measured and predicted phases of these elements, in the same method. Most of those were relaxed by a learned potential and then loosely by DFT, which in a few left the potential's cell as it was.", "In our tests the cohesive energies of 22 transition metals missed by 0.4 eV per atom on average, and a compound carries its elements' errors in proportion.", "The states at the Fermi level are averaged over about 0.1 eV.", "A label such as Pt1 counts that element's sites, in the structure's order.", "The formation energy is relative to bcc Ba, fcc Rh, fcc Pt and rhombohedral Sb.", "Our list of phases has no other structure of this formula, so none was compared."], "values": {"formation_energy_eV_per_atom": -0.863, "energy_above_hull_meV_per_atom": 19, "cohesive_energy_eV_per_atom": 4.54, "band_gap_eV": 0.0, "states_at_fermi_level_per_eV_per_atom": 0.58, "unenhanced_sommerfeld_coefficient_mJ_per_K2_per_mol_of_atoms": 1.37, "density_g_per_cm3": 9.99, "volume_Å3_per_atom": 24.11, "magnetic_order": "none", "formation_energy_with_spin_orbit_eV_per_atom": -0.841, "band_gap_with_spin_orbit_eV": 0.0, "states_at_fermi_level_with_spin_orbit_per_eV_per_atom": 0.57, "dimensions_of_bonding": 3, "is_polar": false, "nearest_neighbours_Å": {"Pt–Sb": 2.7, "Rh–Sb": 2.7, "Ba–Rh": 3.54}, "neighbours": {"Ba": "2 Rh at 3.54 Å, 6 Pt (2 at 3.54 and 4 at 3.66 Å) and 9 Sb (4 at 3.59, 4 at 3.63 and 1 at 3.87 Å)", "Rh": "4 Sb at 2.70 Å, 4 Pt at 3.38 Å and 4 Ba at 3.54 Å", "Pt1": "4 Sb at 2.70 Å, 4 Rh at 3.38 Å and 4 Ba at 3.54 Å", "Pt2": "5 Sb (4 at 2.71 and 1 at 2.75 Å) and 4 Ba at 3.66 Å", "Sb1 and Sb2": "4 Pt at 2.71 Å, 4 Sb at 3.38 Å and 4 Ba at 3.59 Å", "Sb3": "2 Rh at 2.70 Å, 3 Pt (2 at 2.70 and 1 at 2.75 Å) and 5 Ba (4 at 3.63 and 1 at 3.87 Å)"}, "lowest_mixture_of_other_formulas": [{"formula": "BaPt2Sb2", "space_group": "C2/m", "share_of_atoms": 0.5, "formation_energy_eV_per_atom": -0.897, "structure_is_from": "our own calculations"}, {"formula": "BaPtSb", "space_group": "P-6m2", "share_of_atoms": 0.3, "formation_energy_eV_per_atom": -1.094, "structure_is_from": "the Materials Project"}, {"formula": "RhSb", "space_group": "Pnma", "share_of_atoms": 0.2, "formation_energy_eV_per_atom": -0.524, "structure_is_from": "the Materials Project"}], "energy_above_that_mixture_meV_per_atom": 19}, "structure": {"cell": {"a": 4.775, "c": 10.576}, "sites": [["Ba", "2g", 0, 0.5, 0.2467], ["Rh", "1a", 0, 0, 0], ["Pt", "1b", 0.5, 0.5, 0], ["Pt", "2g", 0, 0.5, 0.6208], ["Sb", "1c", 0.5, 0.5, 0.5], ["Sb", "1d", 0, 0, 0.5], ["Sb", "2g", 0, 0.5, 0.8805]], "relaxed_in": "r²SCAN", "before_relaxation": {"source": "a calculated one from the Alexandria database", "space_group": "P-4m2", "cell": {"a": 4.82, "c": 10.592}, "sites": [["Ba", "2g", 0, 0.5, 0.2471], ["Rh", "1a", 0, 0, 0], ["Pt", "1b", 0.5, 0.5, 0], ["Pt", "2g", 0, 0.5, 0.6217], ["Sb", "1c", 0.5, 0.5, 0.5], ["Sb", "1d", 0, 0, 0.5], ["Sb", "2g", 0, 0.5, 0.8809]]}}, "notes_on_the_results": {"notes": ["No lower state came from starting with parallel or opposed spins."]}, "run_times": {"relaxation_and_ground_state": ["The learned potential PET-MAD, first guess at the structure, which DFT may not use (10 atoms): 13 s on 4 vCPUs (AMD EPYC).", "Our DFT code, r²SCAN single point, 8 runs: from 13 s (10 atoms, 128 k-points, light settings) to 60 s (20 atoms, 64 k-points, spin-polarised, light settings) on 4 vCPUs (AMD EPYC), summing to 3.8 min.", "Our DFT code, r²SCAN single point (20 atoms, 64 k-points, spin-polarised, light settings): 28 s on 16 vCPUs (AMD EPYC).", "Our DFT code, r²SCAN relaxation (10 atoms, 192 k-points, 5 steps): 14 s on 16 vCPUs (AMD EPYC).", "Our DFT code, r²SCAN single point with band energies (10 atoms, 192 k-points, bands at 121 k-points): 17 s on 16 vCPUs (AMD EPYC).", "Our DFT code, r²SCAN single point with density of states (10 atoms, 72 k-points, 576-point k-mesh for the density of states): 25 s on 4 vCPUs (AMD EPYC).", "Our DFT code, r²SCAN+SOC single point with density of states (10 atoms, 72 k-points, 576-point k-mesh for the density of states): 32 s on 16 vCPUs (AMD EPYC).", "Together these used 42 vCPU-minutes."]}}